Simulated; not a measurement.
{"step": "SiH3N(CH3)2* → N(CH3)2* + SiH3*", "covered_by": "Cl*, 8 in the cell, or 6.9 a nm²", "face": "NiSi(111)", "about": "Part of a network of reactions for the thermal atomic layer deposition of NiSi on itself. The slab was cut from the crystal at rev-vdW-DF2's lattice (a = 5.156, b = 3.364, c = 5.600 Å), and is 8.2 Å thick, with its lowest 57% of atoms held and Ni and Si outermost. In rev-vdW-DF2 it had the lowest surface energy, by only 1 to 3%, of 39 endings of 9 low-index faces that aren't polar, each in its smallest cell, at chemical potentials midway between those of the film's equilibria with its two neighbouring solids. In rev-vdW-DF2's tests of this slab with Cl, CO and an adatom, a finer k-mesh than the energies' moved an energy of adsorption by up to 0.01 eV (0.8%), a wider cell (where the site was the same) by 0.009 eV (0.7%), and more held layers by 0.03 eV (2.3%), where the percentages are of those energies' mean size.", "method": "Plane-wave PAW DFT in our DFT code. rev-vdW-DF2 made the structures and vibrations, from starts that learned potentials proposed, and r²SCAN+rVV10, optB88-vdW and RPBE are single points on those structures. optB88-vdW is close kin to rev-vdW-DF2, so their agreement shows little. RPBE has no dispersion, so it binds large fragments too weakly, to the slab and to each other. A star marks what is adsorbed. Energies are electronic, with no zero-point energy unless they say so. PET-MAD ran with D3 dispersion. The slab is Ni42Si48, with its lowest 51 atoms held, in a cell of 1.16 nm² by 27.5 Å, with a dipole correction. Its k-mesh is 2×2 shifted for structures and 3×3 shifted for energies, which are extrapolated from a Gaussian smearing of 0.2 eV. Each energy had a search for lower electronic states. rev-vdW-DF2's also tested for a magnet, and the other methods have spin only where it found one. In a bond or a structure the slab's atoms are marked (s) and the layer's (l), and z is from the slab's highest atom under the layer alone. Atoms count as bonded within 1.22 times the sum of their covalent radii plus 0.1 Å, and hollows of different stacking aren't told apart. Wavenumbers are with the slab held still, so by the reduced mass the stretch of a bond to one of its atoms is too low, by up to about half where that atom is much the lighter. The layer is held still too, so the stretch of a heavy atom's bond to one of its light atoms can be several times too low. The layer's copies are spectators, and whatever the equation names is added to them. Every structure has that same count, which stay whole on the slab but are arranged anew, and its energy is taken against the layer alone, as its own search arranged it, which needn't be the lowest way. What is added can squeeze the spectators into the rest of a small cell, which can cost more than on a wide face at this coverage. Only a metal atom that is added, bare or in a complex, may bond to spectators, and not if one of its ligands is their like. Any other bond to one counts as another species, and so as another step. Whether such a layer would form, or last at a process's temperature, isn't tested here. Each reactant and product is at its lowest found, in a cell of its own with the whole layer. But SiH3N(CH3)2* was sought by landing the free molecule, so a lower form may lie behind a barrier. A path may pass through such a form, and the values still count from the given one.", "the_layer_alone_in_rev-vdW-DF2": {"copies_by_their_bonds": {"Cl to 1 Si": 6, "Cl to 1 Ni and 1 Si": 2}}, "search": "The learned potential PET-MAD began 18 scans and 40 guesses with the bonds half made, tried tops in 112 further arrangements of the spectators, and refined the lowest. DFT tried 1 of its lowest paths, and a lower one may exist. Moves between sites, of the spectators too, are taken to be faster than the step.", "known_errors": ["Against 15 barriers of small molecules on Ru, Rh, Ir and NiAl, derived from measurements (three are those of functionals that match molecular beams, one of them RPBE), the mean absolute error was 0.41 eV (46% of the mean size) in rev-vdW-DF2, 0.50 (55%) in r²SCAN+rVV10, 0.35 (39%) in optB88-vdW and 0.16 (18%) in RPBE. On average rev-vdW-DF2 put the 7 from the gas 0.56 eV (77%) too low, the 5 splittings on the surface 0.29 eV (31%) too low and the 3 recombinations 0.28 eV (22%) too high. In rev-vdW-DF2, 29 differences between them of over 0.2 eV (0.87 on average) were 58% off, and 86% had the right sign. So rev-vdW-DF2 missed our pass mark (0.2 eV and 25%, with differences under 50% off and 85% right in sign). RPBE met it. Trends between faces are barely tested. No measured case had a halogen, a precursor or a large ligand, or was on Mo or a silicide.", "That check is of clean faces. Among spectators only two values were checked, water's binding among O on Ru and CO's barrier to burning among O on Rh (with 0.44 of a layer, against the measured 0.5), and the mean absolute error was 0.18 eV (20% of the mean size) in rev-vdW-DF2, 0.33 (37%) in r²SCAN+rVV10, 0.18 (21%) in optB88-vdW and 0.27 (30%) in RPBE. These are too few for a pass.", "A lower arrangement may exist. A fragment that is no step's reactant has seldom had such a start.", "Of 161 random states and tops on covered faces, a search twice as long from another seed found one lower by over 0.1 eV for 29 (18%), by 1.12 eV at most, and only a higher one for 25. It found one for 1 of the 2 that had none.", "In 14 random cases with no spin in the narrower cells, VASP's r²SCAN+rVV10 gave the saddles' heights over their two ends within 0.008 eV of this program's on average (1.0% of their mean size), and 0.04 eV at worst."], "outcome": "On the lowest proposed path DFT couldn't converge this step's saddle, so the barrier is only an estimate, which may be too high or too low. The top is no stationary point: DFT relaxed it with its reacting coordinates held where PET-MAD's path was highest, and with springs on any other bond within the adsorbate that was about to part. ", "top_above_the_reactants_eV": {"clean": {"r²SCAN+rVV10": -0.22, "optB88-vdW": -0.04, "RPBE": -0.11}}, "top_above_the_free_molecule_eV": {"clean": {"rev-vdW-DF2": -1.34, "r²SCAN+rVV10": -1.62, "optB88-vdW": -1.28, "RPBE": -0.19}}, "entrance": "PET-MAD pressed the molecule through the layer onto the slab and lifted it off in several ways, and DFT relaxed only the highest point of the lowest one or two, with the height of its centre held and springs that keep its bonds from stretching far, which can raise it. A point whose layer then moved by over 0.8 Å is passed over, so the easiest way in may be lower. It lay 3.4 Å from the slab, and at -0.42 eV against the free molecule in rev-vdW-DF2. So no clear barrier over the gas was seen, but the potential may hide one further in. The layer moved by up to 0.6 Å in that relaxation, so a point further in may lie higher.", "in_rev-vdW-DF2": {"apart": {"SiH3N(CH3)2*": "H to 1 Ni", "SiH3*": "Si to 1 Ni and 1 Si; H to 1 Ni"}, "at_the_top": {"bonds_to_the_slab_Å": {"N5–Si(s)": [1.85], "Si10–Ni(s)": [2.32, 2.5], "Si10–Si(s)": [2.72], "H11–Ni(s)": [1.59]}, "own_bonds_Å": {"C1–N5": 1.48, "N5–C6": 1.48, "N5–Si10": 2.36, "Si10–H11": 1.72, "Si10–H12": 1.49, "Si10–H13": 1.49}, "bader_charge_e": -0.3, "bader_charges_e": {"C1": 0.3, "N5": -1.37, "C6": 0.29, "Si10": 1.98}, "work_function_eV": {"the_layer_alone": 5.57, "with_it": 5.11}, "wavenumbers_cm-1": "40i 139 147 183 214 239 255 263 277 346 377 407 511 546 710 824 859 894 1010 1068 1094 1120 1195 1199 1386 1410 1414 1431 1433 1449 1575 2132 2155 2920 2924 2987 2994 3025 3132", "to_the_nearest_spectators_Å": ["H3–Cl(l) 2.37", "H3–Cl(l) 2.56", "H8–Cl(l) 2.56"]}}, "notes": ["Where a top lies below the reactants or the products, the barrier is only the rise to the higher of those.", "In RPBE the reactant lies above the free molecule at this structure, so barriers and rates from that state mean little there."], "doubts": ["Some of these results are doubtful; see the notes after them."], "notes_on_the_results": {"doubts": ["In rev-vdW-DF2 1 of 5 starts of SiH3N(CH3)2* on the clean face didn't stay as they were. The lowest of those became SiH2N(CH3)2* + H*, 0.48 eV below the given state, which may be short-lived.", "On PET-MAD 13 of 112 starts of SiH3N(CH3)2* on the clean face broke up, so it may split as it lands. Its state is only the lowest that stayed whole."]}, "run_times": ["a search for a fragment's layers with the learned potential PET-MAD (106 atoms): 2,197 s on 16 vCPUs (AMD EPYC).", "anneals by molecular dynamics, and relaxations with a learned potential, and not DFT (98 atoms): 112 s on one shared H100.", "relaxations with a learned potential, and not DFT (98 atoms): 1 s on one shared H100.", "rev-vdW-DF2 relaxation of a slab in our DFT code, 5 runs (98 atoms): 70 to 318 s each on 16 vCPUs (AMD EPYC, Intel Xeon).", "rev-vdW-DF2 single point on a slab in our DFT code, with a search for lower electronic states, 4 runs (98 to 111 atoms): 77 to 801 s each on 16 vCPUs (AMD EPYC, Intel Xeon).", "a search for a fragment's poses with the learned potential PET-MAD (103 atoms): 1,214 s on 16 vCPUs (AMD EPYC).", "a search for a step's saddles with the learned potential PET-MAD, 2 runs (103 to 111 atoms): 3,906 to 4,744 s each on 16 vCPUs (AMD EPYC, Intel Xeon).", "a search for a fragment's poses among spectators with the learned potential PET-MAD (111 atoms): 1,689 s on 16 vCPUs (Intel Xeon).", "rev-vdW-DF2 search for a saddle and its ends in our DFT code, with the learned potential PET-MAD choosing the steps (111 atoms): 2,805 s on 16 vCPUs (Intel Xeon).", "r²SCAN+rVV10 single point on a slab in our DFT code, with a search for lower electronic states, 2 runs (98 to 111 atoms): 129 to 243 s each on 16 vCPUs (AMD EPYC, Intel Xeon).", "optB88-vdW single point on a slab in our DFT code, with a search for lower electronic states, 2 runs (98 to 111 atoms): 130 to 236 s each on 16 vCPUs (Intel Xeon).", "RPBE single point on a slab in our DFT code, with a search for lower electronic states, 2 runs (98 to 111 atoms): 54 to 84 s each on 16 vCPUs (AMD EPYC, Intel Xeon).", "rev-vdW-DF2 force constants of an adsorbate by finite differences in our DFT code, 3 runs (111 atoms): 412 to 718 s each on 16 vCPUs (AMD EPYC, Intel Xeon)."]}